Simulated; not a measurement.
{"formula": "CuTeSe2", "space_group": "Cm", "property": "band gap", "method": {"name": "HSE06, without phonons or spin–orbit coupling, but for the values that name the coupling", "program": "dft", "known_error": "In our tests HSE06 closed several narrow gaps, of up to 0.3 eV, and an optical one of 0.75 eV. A zero can also be false where the real crystal has a lower symmetry."}, "notes": ["The calculation keeps the crystal's symmetry, so it could miss a gap that needs orbitals or charges to order, or atoms to pair."], "caution": "The crystal's structure or ground state is in some doubt; see the notes after the results.", "structure": {"cell": {"a": 14.768, "b": 3.71, "c": 9.081, "beta": 125.97}, "sites": [["Cu", "2a", 0, 0, 0], ["Cu", "2a", 0.2231, 0, 0.8501], ["Te", "2a", 0.4019, 0, 0.3222], ["Te", "2a", 0.7295, 0, 0.4702], ["Se", "2a", 0.1866, 0, 0.0709], ["Se", "2a", 0.4327, 0, 0.0685], ["Se", "2a", 0.6519, 0, 0.6542], ["Se", "2a", 0.9381, 0, 0.6951]], "relaxed_in": "r²SCAN+rVV10", "starting_structure": "a calculated one from the Alexandria database"}, "values": {"band_gap_eV": 0.0, "band_gap_with_spin_orbit_eV": 0.0}, "ground_state": {"method": "r²SCAN+rVV10", "program": "dft", "energy_above_hull_meV_per_atom": 96, "band_gap_eV": 0.0, "band_gap_with_spin_orbit_eV": 0.0, "magnetic_order": "none"}, "notes_on_the_results": {"notes": ["When HSE06 is made self-consistent with spin–orbit coupling, there is still no gap.", "The remaining notes are on the crystal's structure and ground state.", "The crystal's relaxation began in space group P1 with 8 atoms in the primitive cell, and ended within 0.03 Å of the higher symmetry of space group Cm.", "Started from a learned potential's guess instead, DFT relaxes the crystal into another form, with space group Pm and 24.17 Å³ per atom, which is 16 meV per atom lower, and which the energy above the hull doesn't count."]}, "run_times": {"this_property": ["HSE06 single point with band energies (8 atoms, 96 k-points, bands at 10 k-points): 83 s on 16 vCPUs (Intel Xeon).", "HSE06 single point (8 atoms, 96 k-points): 38 s on 16 vCPUs (Intel Xeon).", "r²SCAN+SOC single point with band energies (8 atoms, 160 k-points, with a search for the band edges over many further k-points): 86 s on 16 vCPUs (Intel Xeon).", "HSE06+SOC single point with band energies (8 atoms, 96 k-points, bands at 4 k-points): 5.9 min on 32 vCPUs (Intel Xeon).", "r²SCAN single point (8 atoms, 54 k-points): 19 s on 4 vCPUs (Intel Xeon).", "r²SCAN single point (8 atoms, 462 k-points): 53 s on 16 vCPUs (Intel Xeon).", "r²SCAN single point with band energies (8 atoms, 275 k-points, bands at 589 k-points): 47 s on 16 vCPUs (Intel Xeon).", "Together these used 4.5 vCPU-hours."]}}